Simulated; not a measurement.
{"material": "amorphous SiO₂/largely crystalline HfO₂ with an oxide layer of 75% Ca and 25% Zr", "family": "dipole layers between amorphous silica and largely crystalline hafnia", "design": {"dopant": "Ca", "codopant": "Zr", "share": 25}, "added_cations_1e14_per_cm2": {"Ca": 5.44, "Zr": 1.81}, "method": "Learned potentials made this structure. NEP89 quenched the two films, and PET-MAD relaxed them, and then, with every mass set to 25 u, melted the middle of the stack at 5000 K, held it at 3200 K for 4.5 ps, cooled it to 1400 K in 9 ps and then to 100 K, and relaxed it. r²SCAN at 500 eV (PAW, Γ point, dipole correction) then relaxed it for up to 12 steps, towards 0.12 eV/Å. Atoms tagged 0 stayed where the potentials put them, and those tagged 2 moved as one body. The undoped stacks' and crystalline oxides' values were calculated beforehand in the DFT code, with the same PAW files. A threshold shift is the vacuum step of a blank, which is the same stack with a layer of HfO₂, less this stack's.", "check_against_measurements": "This method missed its check: for six elements, differences between mean shifts were 0.32 V off, where 0.25 was allowed and predicting no change gives 0.44. That supports a large change's direction, and not its size. The other quantities are unchecked. No measured shift was compared for Ca. No measured shift was compared for Zr.", "limits": "There is no silicon channel, gate metal or fixed charge, and the layer was put at the interface by hand. The potentials have no explicit long-range electrostatics. PET-MAD's energies favour large dipoles more than r²SCAN's do, so it probably exaggerates differences between layers. The slab's free faces can set its gap. The melt's height is fixed by an assumed volume for each oxide, which the added thickness mostly repeats.", "note": "This is one small glass. Its step scatters from glass to glass by 0.6 to 1.2 V, depending on the layer, so only the mean of many is a prediction. A state's shares are as the DFT code divides it among the atoms, and another division would give other shares.", "zero_of_the_shifts": "The blank only adds HfO₂ to HfO₂, which should shift nothing, yet its vacuum step lies 0.26 ± 0.05 V from that of the stack with no layer, for an unknown cause. So the zero of these shifts is unsure by about that much, and those from the blank were mostly more negative than the measured ones.", "threshold_shift_of_all_cells_V": {"mean": -0.646, "standard_error": 0.07, "cells": 127, "mean_from_the_stack_with_no_layer": -0.382}, "r2SCAN": {"vacuum_step_hafnia_less_silica_eV": 0.922, "slab_gap_eV": 3.342, "highest_filled_state_shares": {"Si": 0.0, "O": 0.95, "Hf": 0.04, "Zr": 0.0, "Ca": 0.01}, "lowest_empty_state_shares": {"Si": 0.26, "O": 0.7, "Hf": 0.0, "Zr": 0.0, "Ca": 0.04}, "threshold_shift_V": -2.835, "largest_force_left_eV_per_angstrom": 0.101, "dopants": {"Ca": {"effective_coordination_number": 4.67, "oxygen_bond_angstrom": 2.342, "share_of_its_oxygens_on_Si": 0.67, "share_of_its_oxygens_on_Hf": 0.41}, "Zr": {"effective_coordination_number": 5.4, "oxygen_bond_angstrom": 2.097, "share_of_its_oxygens_on_Si": 0.36, "share_of_its_oxygens_on_Hf": 0.64}}, "Si_O_Si_bridges": 42, "oxygens_on_one_Si": 12, "O_O_bonds": 0}, "structure_from_the_learned_potentials": {"cell_angstrom": [10.5, 10.5, 29.0], "elements": "Si Si O O O O Si Si O Si Si Si O O Si O O O O O Si Si Si O Si Si O O Si Si O Si O O O O O Si Si O O O O O O O O O O O Si O Si O O O Si O O O Si O O O O O O O O Si Si O O O O O O O O Hf Hf O Hf Hf O O Hf O O Hf Hf O O O Hf O O O O O O O Hf O O Hf Hf Hf Hf O O Hf Hf O O O Hf Hf O O O O O O Hf O O Hf Hf O O O O Hf O O Hf O O O Hf O Hf O O O O O Zr Ca O Ca Ca Ca Ca O O O Ca O Zr O", "tags": "010100010111011111010101011000001110111100011011101101011010000110011010122222112222222112211212121211111112222112212221112122121212211111221111111111111111111111", "positions_angstrom": [[0.085, 1.847, 6.479], [1.0, 8.137, 9.549], [5.733, 1.923, 9.141], [0.568, 3.355, 14.303], [9.48, 2.924, 5.848], [9.494, 8.159, 6.419], [8.336, 3.964, 6.474], [1.083, 8.265, 12.552], [6.788, 7.422, 6.189], [4.55, 0.735, 15.348], [6.96, 1.747, 10.175], [3.101, 3.381, 11.7], [6.843, 3.628, 5.9], [4.88, 7.642, 9.828], [4.677, 8.436, 11.316], [7.856, 6.962, 13.934], [6.057, 5.378, 12.787], [1.326, 6.667, 12.571], [8.656, 5.58, 6.37], [8.312, 8.978, 10.595], [0.212, 9.227, 6.77], [0.419, 2.298, 13.15], [4.4, 2.756, 8.746], [3.093, 7.824, 17.873], [8.275, 7.118, 6.851], [8.593, 7.487, 10.015], [1.343, 8.827, 10.989], [4.267, 8.167, 5.407], [3.259, 9.254, 6.158], [3.869, 7.798, 8.526], [1.657, 8.867, 6.046], [5.261, 3.991, 6.161], [2.916, 4.991, 11.465], [7.691, 6.502, 11.013], [3.158, 5.389, 14.056], [4.216, 2.88, 5.536], [3.952, 7.207, 12.147], [9.606, 9.954, 13.773], [8.744, 3.571, 11.552], [3.672, 3.138, 10.134], [1.594, 2.156, 5.93], [10.28, 0.24, 6.283], [2.362, 7.375, 8.954], [3.967, 9.777, 11.01], [1.73, 2.481, 12.034], [8.092, 7.309, 8.471], [8.393, 1.495, 9.449], [4.256, 3.142, 12.758], [7.221, 3.16, 11.023], [3.715, 9.208, 7.728], [7.536, 6.071, 12.682], [10.07, 8.652, 12.901], [5.203, 6.975, 6.086], [6.841, 3.468, 14.826], [8.313, 3.641, 8.055], [8.146, 10.18, 13.054], [7.358, 9.681, 11.729], [0.012, 2.103, 8.08], [10.205, 7.181, 9.907], [4.516, 6.73, 7.526], [3.172, 1.799, 6.207], [5.078, 5.465, 5.461], [3.427, 1.845, 7.818], [9.482, 2.413, 12.381], [9.678, 3.709, 10.208], [3.462, 0.288, 5.65], [4.916, 3.97, 7.773], [9.47, 9.665, 15.329], [6.667, 0.508, 11.121], [9.313, 2.744, 8.948], [2.842, 6.109, 12.681], [0.502, 9.185, 8.388], [3.372, 4.302, 17.944], [4.452, 4.295, 21.78], [1.976, 2.54, 23.538], [4.784, 6.045, 23.592], [10.034, 2.538, 23.592], [1.976, 6.042, 23.538], [8.363, 2.479, 19.859], [9.661, 6.253, 17.973], [3.342, 9.542, 22.065], [7.224, 9.543, 23.536], [5.93, 7.791, 23.166], [0.678, 4.287, 23.167], [4.452, 0.793, 21.781], [1.924, 7.792, 21.579], [0.677, 7.788, 23.166], [8.351, 9.51, 19.899], [8.208, 0.731, 17.896], [0.68, 0.788, 23.167], [8.592, 9.541, 22.064], [4.615, 2.336, 15.957], [5.66, 7.947, 17.715], [9.704, 0.789, 21.78], [6.974, 2.007, 16.318], [7.175, 7.788, 21.579], [5.828, 9.527, 19.7], [1.976, 9.54, 23.538], [0.544, 9.589, 19.793], [7.226, 6.043, 23.539], [6.172, 0.479, 15.138], [3.085, 9.496, 19.888], [7.134, 4.214, 19.417], [8.707, 4.41, 18.136], [5.879, 5.885, 19.243], [1.741, 7.788, 19.432], [4.432, 2.504, 18.283], [3.341, 6.044, 22.065], [5.927, 0.791, 23.167], [4.784, 9.541, 23.591], [7.222, 2.54, 23.536], [4.366, 9.569, 18.217], [9.655, 9.615, 18.302], [10.035, 6.039, 23.589], [1.924, 4.291, 21.582], [6.306, 3.416, 17.659], [8.591, 2.538, 22.066], [8.592, 6.039, 22.064], [4.782, 2.544, 23.593], [0.374, 8.041, 17.85], [3.1, 2.587, 19.93], [0.629, 5.972, 19.344], [9.702, 4.287, 21.781], [0.565, 2.514, 19.772], [3.342, 2.543, 22.064], [7.174, 0.79, 21.58], [4.057, 9.912, 16.199], [5.927, 4.292, 23.168], [1.81, 4.231, 19.389], [7.172, 4.292, 21.582], [8.311, 6.179, 19.901], [1.924, 0.793, 21.58], [9.703, 7.79, 21.777], [6.974, 7.773, 19.382], [4.881, 5.484, 16.05], [3.099, 6.088, 19.866], [6.931, 0.795, 19.512], [5.763, 2.523, 19.857], [4.453, 7.793, 21.778], [10.034, 9.538, 23.591], [1.672, 0.825, 19.495], [0.802, 3.758, 17.65], [9.726, 2.543, 18.115], [3.11, 0.868, 18.076], [8.898, 2.5, 16.218], [8.311, 7.909, 17.767], [0.302, 0.674, 13.538], [5.655, 0.812, 17.868], [5.075, 4.244, 14.505], [1.825, 10.057, 15.59], [6.143, 8.629, 12.036], [5.326, 5.379, 10.714], [7.392, 8.514, 15.573], [2.671, 0.272, 12.351], [8.975, 4.365, 14.975], [3.352, 0.831, 14.291], [2.054, 8.984, 13.577], [0.357, 0.716, 17.8], [1.622, 4.708, 15.796], [8.651, 4.816, 12.579], [4.397, 6.196, 17.91], [10.172, 5.817, 16.151]]}, "structure_after_r2SCAN": {"cell_angstrom": [10.5, 10.5, 29.0], "elements": "Si Si O O O O Si Si O Si Si Si O O Si O O O O O Si Si Si O Si Si O O Si Si O Si O O O O O Si Si O O O O O O O O O O O Si O Si O O O Si O O O Si O O O O O O O O Si Si O O O O O O O O Hf Hf O Hf Hf O O Hf O O Hf Hf O O O Hf O O O O O O O Hf O O Hf Hf Hf Hf O O Hf Hf O O O Hf Hf O O O O O O Hf O O Hf Hf O O O O Hf O O Hf O O O Hf O Hf O O O O O Zr Ca O Ca Ca Ca Ca O O O Ca O Zr O", "tags": "010100010111011111010101011000001110111100011011101101011010000110011010122222112222222112211212121211111112222112212221112122121212211111221111111111111111111111", "positions_angstrom": [[0.085, 1.847, 6.479], [1.022, 8.152, 9.553], [5.733, 1.923, 9.141], [0.751, 3.533, 14.06], [9.48, 2.924, 5.848], [9.494, 8.159, 6.419], [8.336, 3.964, 6.474], [1.204, 8.322, 12.565], [6.788, 7.422, 6.189], [4.85, 0.859, 14.892], [6.973, 1.783, 10.174], [3.134, 3.461, 11.624], [6.843, 3.628, 5.9], [4.948, 7.66, 9.762], [4.783, 8.495, 11.232], [7.981, 7.017, 13.802], [6.163, 5.46, 12.62], [1.442, 6.73, 12.586], [8.656, 5.58, 6.37], [8.382, 9.055, 10.526], [0.212, 9.227, 6.77], [0.506, 2.366, 13.053], [4.4, 2.756, 8.746], [3.45, 8.004, 17.384], [8.275, 7.118, 6.851], [8.639, 7.548, 9.979], [1.381, 8.867, 10.969], [4.267, 8.167, 5.407], [3.259, 9.254, 6.158], [3.869, 7.798, 8.526], [1.657, 8.867, 6.046], [5.261, 3.991, 6.161], [2.92, 5.069, 11.372], [7.734, 6.577, 10.929], [3.424, 5.475, 13.916], [4.216, 2.88, 5.536], [4.039, 7.281, 12.04], [9.74, 10.048, 13.759], [8.799, 3.6, 11.517], [3.637, 3.204, 10.055], [1.594, 2.156, 5.93], [10.28, 0.24, 6.283], [2.362, 7.375, 8.954], [4.073, 9.819, 10.846], [1.794, 2.512, 11.905], [8.092, 7.309, 8.471], [8.389, 1.496, 9.425], [4.394, 3.281, 12.555], [7.271, 3.207, 10.978], [3.715, 9.208, 7.728], [7.634, 6.132, 12.561], [10.214, 8.702, 12.973], [5.203, 6.975, 6.086], [7.14, 3.545, 14.403], [8.313, 3.641, 8.055], [8.32, 10.229, 12.957], [7.452, 9.745, 11.693], [0.012, 2.103, 8.08], [10.236, 7.197, 9.896], [4.516, 6.73, 7.526], [3.172, 1.799, 6.207], [5.078, 5.465, 5.461], [3.427, 1.845, 7.818], [9.539, 2.439, 12.332], [9.727, 3.717, 10.166], [3.462, 0.288, 5.65], [4.916, 3.97, 7.773], [9.523, 9.812, 15.313], [6.708, 0.564, 11.144], [9.313, 2.744, 8.948], [2.964, 6.184, 12.587], [0.502, 9.185, 8.388], [3.71, 4.438, 17.427], [4.873, 4.439, 21.269], [2.396, 2.683, 23.027], [5.205, 6.188, 23.081], [10.455, 2.681, 23.081], [2.396, 6.186, 23.028], [8.75, 2.654, 19.344], [10.039, 6.414, 17.536], [3.762, 9.685, 21.554], [7.645, 9.687, 23.025], [6.35, 7.934, 22.655], [1.099, 4.43, 22.656], [4.873, 0.936, 21.27], [2.345, 7.936, 21.068], [1.098, 7.932, 22.655], [8.738, 9.646, 19.368], [8.541, 0.897, 17.435], [1.101, 0.931, 22.657], [9.013, 9.684, 21.554], [4.885, 2.452, 15.533], [6.028, 8.101, 17.269], [10.125, 0.933, 21.269], [7.336, 2.076, 15.86], [7.595, 7.932, 21.068], [6.203, 9.673, 19.244], [2.396, 9.684, 23.027], [0.904, 9.743, 19.231], [7.647, 6.187, 23.028], [6.452, 0.67, 14.61], [3.463, 9.658, 19.401], [7.507, 4.356, 18.903], [9.018, 4.57, 17.53], [6.266, 6.03, 18.774], [2.092, 7.972, 18.934], [4.781, 2.636, 17.796], [3.762, 6.188, 21.554], [6.348, 0.934, 22.656], [5.204, 9.684, 23.081], [7.643, 2.684, 23.026], [4.754, 9.716, 17.774], [9.968, 9.761, 17.693], [10.456, 6.182, 23.079], [2.345, 4.435, 21.071], [6.658, 3.519, 17.156], [9.012, 2.682, 21.555], [9.012, 6.182, 21.554], [5.202, 2.688, 23.082], [0.746, 8.202, 17.327], [3.476, 2.717, 19.41], [1.026, 6.146, 18.885], [10.123, 4.43, 21.27], [0.933, 2.633, 19.293], [3.762, 2.687, 21.554], [7.595, 0.934, 21.07], [4.511, 9.978, 15.725], [6.347, 4.436, 22.657], [2.183, 4.376, 18.923], [7.592, 4.436, 21.071], [8.711, 6.291, 19.399], [2.345, 0.937, 21.069], [10.123, 7.933, 21.267], [7.367, 7.91, 18.936], [5.38, 5.691, 15.695], [3.502, 6.227, 19.352], [7.295, 0.938, 19.043], [6.136, 2.671, 19.362], [4.874, 7.936, 21.267], [10.455, 9.682, 23.08], [2.022, 0.956, 19.0], [1.098, 3.95, 17.242], [10.077, 2.676, 17.642], [3.435, 0.975, 17.529], [9.249, 2.567, 15.734], [8.649, 8.002, 17.314], [0.425, 0.748, 13.467], [6.007, 0.938, 17.392], [5.34, 4.3, 14.301], [2.223, 10.18, 15.494], [6.232, 8.691, 11.984], [5.356, 5.366, 10.636], [7.362, 8.548, 15.363], [2.699, 0.307, 12.118], [9.184, 4.596, 14.814], [3.556, 0.947, 13.958], [2.236, 9.079, 13.482], [0.717, 0.874, 17.26], [1.888, 4.869, 15.45], [8.772, 4.91, 12.438], [4.74, 6.35, 17.502], [10.548, 6.05, 15.712]]}, "run_times": ["melt and quench of 2 cells with the learned potential PET-MAD, 64 runs (162 atoms): 1,955 to 5,903 s each on 4 vCPUs (AMD EPYC, Intel Xeon).", "r²SCAN relaxation, 127 runs (162 atoms): 81 to 926 s each on 16 vCPUs (AMD EPYC, Intel Xeon).", "HSE06 single point, 4 runs (162 atoms): 489 to 983 s each on 16 vCPUs (AMD EPYC, Intel Xeon)."]}